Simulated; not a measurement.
{"formula": "Zr5AuZn4", "space_group": "P4/mmm", "property": "optical response and colour of a metal", "method": {"name": "r²SCAN", "program": "dft", "known_error": "In our tests on 21 metals, its reflectance near 633 nm missed the measured one by 4 percentage points in the median, but by 19 to 28 in copper, TiN and AuAl₂, and in an earlier test by 38 in VN."}, "notes": ["The spectrum is that of independent particles, without local fields or spin–orbit coupling. The free electrons' damping isn't calculated, but taken as 0.1 eV. The transitions between bands are smeared by 0.1 eV, and their lifetimes, which would smooth peaks and dips, are left out.", "A reflectance is a flat surface's at normal incidence, and the colour is that of its mirror reflection in daylight. They and ε are means over polarisations. The film is free-standing and has that mean ε, and the sunlight is AM1.5G. The sphere is far smaller than the wavelength, and a value for a range is a mean over photon energy.", "The lowest plasmon is taken as the first energy at which ε₁ rises through zero with an ε₂ under 2, or under 5 if that zero is sharp. The strongest peak of energy loss can lie far higher. Over 8 eV ε₁ often grazes zero, so the plasmon can be many eV wide, and another zero could have counted. Its energy hasn't been tested against measurement."], "values": {"unscreened_plasma_energy_of_free_electrons_eV": 2.53, "least_unscreened_plasma_energy_over_polarisations_eV": 1.64, "polarisation_of_plasmon_and_onset": "across c", "lowest_plasmon_eV": 14.49, "interband_onset_eV": null, "reflectance_percent": {"450 nm": 50, "550 nm": 55, "633 nm": 56, "650 nm": 56}, "permittivity_at_633_nm": {"ε1": 1.5, "ε2": 24}, "interband_ε2": {"0.5 eV": 60, "0.75 eV": 50, "1 eV": 39, "1.25 eV": 27, "1.5 eV": 23, "2 eV": 23, "3 eV": 13, "5 eV": 7.3}, "colour_CIELAB": {"L*": 79, "a*": -2, "b*": 4, "C*": 4}, "sunlight_absorbed_by_an_opaque_piece_percent": 44, "daylight_through_a_10_nm_film_percent": 21, "width_of_hyperbolic_range_eV": 0.0, "absorption_of_a_small_sphere_in_water_um2_per_um3": {"400 to 700 nm": 15, "700 to 1350 nm": 5.1}, "mean_interband_ε2_from_800_to_2500_nm": 38}, "structure": {"cell": {"a": 3.311, "c": 17.016}, "sites": [["Zr", "1a", 0, 0, 0], ["Zr", "2g", 0, 0, 0.196], ["Zr", "2g", 0, 0, 0.393], ["Au", "1d", 0.5, 0.5, 0.5], ["Zn", "2h", 0.5, 0.5, 0.0981], ["Zn", "2h", 0.5, 0.5, 0.2946]], "relaxed_in": "r²SCAN", "starting_structure": "a calculated one from the Alexandria database"}, "ground_state": {"method": "r²SCAN", "program": "dft", "energy_above_hull_meV_per_atom": 28, "magnetic_order": "none"}, "notes_on_the_results": {"notes": ["The free electrons' plasma energy is 2.53 eV (2.9 across c and 1.6 along c). The plasmon is given for light polarised across c, where the crystal conducts best. That polarisation's ε₁ first rises through zero at 0.48 eV, but with an ε₂ of 58 that is too damped to count as a plasmon. The lowest zero that is sharp, or has little loss, is the plasmon at 14.49 eV.", "Up to 8 eV, the mean ε₂ of the transitions between bands has a local peak of 10 at 7.6 eV. For light polarised across c, the ε₂ of the transitions between bands is already over 1 at 0.3 eV, the lowest energy that is looked at, so no onset is given. A clear window, in which it stays under 1 just above the plasmon, is looked for only where the plasmon lies under 5 eV.", "At 633 nm, depending on the polarisation, it reflects 57% across c and 53% along c, a contrast of 3 points by the unrounded values.", "The absorption of a small sphere of it in water has no strong, clear peak between 0.5 and 5 eV, but rises to 60 μm² per μm³ by 5 eV. The sphere's plasmon needs ε₁ near −3.5 and a small ε₂.", "From 4.01 eV to 5.49 eV, ε₁ is negative for one polarisation and positive for another, and that is the widest of several such stretches. But to count as hyperbolic it has to be larger in size than ε₂ in both, and no such range is 0.05 eV wide. Within that stretch it comes nearest at 4.68 eV, where ε is −0.81 + 8.3i across c and 0.79 + 8.2i along c."]}, "run_times": {"this_property": ["r²SCAN single point with independent-particle optics (10 atoms, 324 k-points, 162-point k-mesh for the optics, 145 bands, k·p interpolation between the k-points): 88 s on 4 vCPUs (AMD EPYC)."]}}